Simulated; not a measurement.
{"formula": "Y4Fe2InGe4", "space_group": "C2/m", "property": "magnetic ground state among collinear orders", "method": {"name": "r²SCAN", "program": "dft", "known_error": "On metals of V to Ni other than oxides and halides in our tests, it told rightly whether a magnet has a net moment or is an antiferromagnet in 82 of 96, made strong magnets' net moments 14% too large on average, and gave moments to 13 of 22 that have no magnetic order. Its competing phases and elements may have used one too. Put on one zero, their energies agreed within 0.13 meV per atom in nine of ten, but about one magnetic run in fifty ended in another state."}, "notes": ["The moments are spins alone, and a site's is that within a sphere whose radius is about 0.4 of its atom's shortest bond.", "A label such as Y1 counts that element's sites, in the structure's order.", "Moments that are too large can reverse the polarisation's sign, as they do in iron.", "r²SCAN puts the magnetic metals Cr, Fe and Co too low in energy beside many of their compounds, so one that has been made can seem unstable, most of all where that element is among its competing phases.", "In our tests r²SCAN made most magnetic metals' net moments too large, a few by over half. A weak moment can be several times too large, and even a large one may not be real."], "caution": "Some of these results are doubtful; see the notes after them.", "values": {"magnetic_order": "ferromagnetic", "kind_of_order_is_decided_in_this_method": true, "net_moment_μB_per_formula_unit": 5.01, "magnetisation_T": 0.26, "site_moments_μB": {"Y1": -0.04, "Y2": -0.06, "Fe": 2.81, "In": -0.03}, "spin_polarisation_at_fermi_level_percent": -26, "list_of_orders": [{"order": "parallel spins", "energy_meV_per_magnetic_atom": 0}, {"order": "spins opposed in none of the Fe–Fe pairs at 2.72 Å, none at 5.98 Å and half at 6.88 Å", "energy_meV_per_magnetic_atom": 6.9}, {"order": "spins opposed in none of the Fe–Fe pairs at 2.72 Å, none at 5.98 Å and all at 6.88 Å", "energy_meV_per_magnetic_atom": 14.0}, {"order": "spins opposed in none of the Fe–Fe pairs at 2.72 Å, all at 5.98 Å and all at 6.88 Å", "energy_meV_per_magnetic_atom": 27}, {"order": "spins opposed in all of the Fe–Fe pairs at 2.72 Å, none at 5.98 Å and none at 6.88 Å", "energy_meV_per_magnetic_atom": 291}]}, "structure": {"cell": {"a": 15.742, "b": 4.14, "c": 7.169, "beta": 105.93}, "sites": [["Y", "4i", 0.3462, 0, 0.0787], ["Y", "4i", 0.4195, 0, 0.6372], ["Fe", "4i", 0.2265, 0, 0.598], ["In", "2a", 0, 0, 0], ["Ge", "4i", 0.0684, 0, 0.6477], ["Ge", "4i", 0.1943, 0, 0.2355]], "relaxed_in": "r²SCAN", "starting_structure": "a calculated one, made by putting other elements into a structure from the Materials Project or the Crystallography Open Database and relaxing it with the learned potential PET-OMat"}, "ground_state": {"method": "r²SCAN", "program": "dft", "energy_above_hull_meV_per_atom": 11}, "notes_on_the_results": {"notes": ["By their coarse meshes of k-points, the list's energies can be several meV off.", "The polarisation is averaged over about 0.1 eV, and is negative since it favours the minority spin.", "This is the lowest state found from 14 collinear starts. The list's distances and energies, per Fe, are from rougher runs with fewer k-points, on the structure relaxed from parallel spins. With the two compared states relaxed and with the full k-points, the best other state of short period (spins opposed in none of the pairs at 2.72 Å, none at 5.98 Å and all at 6.88 Å) lies 13.9 meV per Fe higher. An order that turns over less often, as with two layers up and two down, or unevenly, as with one spin in four, lies closer to parallel spins, at +7.6 meV per Fe with the full k-points, but isn't counted as the best other state. The list leaves out further states, from +45 up."]}}